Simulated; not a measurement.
{"formula": "HfVW", "space_group": "Imma", "property": "Bader charges", "method": {"name": "r²SCAN, with Bader's analysis of the density", "program": "our DFT code", "known_error": "In our tests on over 100 crystals, our DFT code's and VASP's mean charges of an element differed by 0.01 e in the median, and by about 0.3 e at most, in perchlorates, where our DFT code's match a calculation with all the electrons."}, "notes": ["A Bader charge is not an oxidation state: in a salt it's usually smaller, and in an alloy it also counts how the atoms share the space.", "Our own script averages the atoms' charges, and gives any maximum of the density on a bond between two like atoms of a non-metal or metalloid to those atoms.", "Electrons between the atoms, as in an electride, count as an atom's unless the density has a maximum there.", "The values leave out spin–orbit coupling."], "structure": {"cell": {"a": 5.261, "b": 5.273, "c": 7.393}, "sites": [["Hf", "4e", 0, 0.25, 0.6252], ["V", "4a", 0, 0, 0], ["W", "4c", 0.25, 0.25, 0.25]], "relaxed_in": "r²SCAN", "starting_structure": "a calculated one, made by putting other elements into a structure from the Materials Project or the Crystallography Open Database and relaxing it with the learned potential PET-OMat"}, "values": {"mean_charges_e": {"Hf": 1.29, "V": 0.21, "W": -1.5}, "mean_basin_volumes_Å3": {"Hf": 15.1, "V": 13.4, "W": 22.8}}, "ground_state": {"method": "r²SCAN", "program": "our DFT code", "energy_above_hull_meV_per_atom": 1, "magnetic_order": "none"}, "run_times": {"this_property": ["Our DFT code, r²SCAN single point with Bader charges (6 atoms, 10×10×10 k-mesh): 28 s on 4 vCPUs (AMD EPYC)."]}}